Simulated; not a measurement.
{"formula": "TeO3", "space_group": "Pnma", "property": "Seebeck coefficient against doping and temperature", "of": {"carriers": "electrons"}, "method": {"name": "Boltzmann equation at a constant relaxation time, on HSE06's bands with spin–orbit coupling, as our own script fitted them to its levels and r²SCAN's", "program": "The DFT code and BoltzTraP2 26.3.1", "known_error": "In our only tests with gaps over 1 eV in r²SCAN, on three oxides and TiCoSb, whose gaps reach 2.2 eV, it fell short of all 14 measured coefficients, typically by a third."}, "notes": ["BoltzTraP2 interpolated the bands from 157 k-points that symmetry leaves distinct, and misses further points near the edges by about 2 meV.", "Each mass is that of one parabolic band with as many electrons and the same conductivity or Seebeck coefficient.", "The values without an axis are for grains of all orientations side by side.", "While one sign of carrier conducts, the coefficient depends on how the relaxation time changes with energy, and not on its length. The second set of values has scattering in proportion to the density of states, which in doped crystals missed measurements by more, nearly always falling short, and sometimes had the wrong sign.", "The highest power factor is sought among the dopings of 10¹⁷ to 10²¹ per cm³ that give the coefficient the carriers' own sign, and leave the Fermi level within 0.5 eV of the gap.", "Doping only moves the Fermi level in the static crystal's bands, which is crude at 10²¹ per cm³. Phonon drag and polarons are left out, and whether the crystal can be so doped or so heated isn't calculated.", "The remaining notes are on the crystal's structure and ground state.", "The gap in r²SCAN is typically 20 to 30% too narrow, by our tests."], "caution": "Some of these results are doubtful; see the notes after them.", "structure": {"cell": {"a": 5.201, "b": 7.252, "c": 5.006}, "sites": [["Te", "4a", 0, 0, 0], ["O", "4c", 0.0255, 0.25, 0.1231], ["O", "8d", 0.1907, 0.0608, 0.6848]], "relaxed_in": "r²SCAN", "starting_structure": "a calculated one from the Materials Project"}, "values": {"net_doping_per_cm3": [1e+18, 1e+19, 1e+20, 1e+21], "seebeck_coefficient_microvolt_per_K": {"300 K": [-426, -234, -82, null], "600 K": [-519, -323, -145, null], "900 K": [-575, -378, -191, -64]}, "seebeck_coefficient_with_scattering_by_density_of_states_microvolt_per_K": {"300 K": [-374, -187, -51, null], "600 K": [-466, -271, -101, null], "900 K": [-519, -322, -140, -31]}, "seebeck_coefficient_by_axis_microvolt_per_K": {"a": {"300 K": [-427, -235, -82, null], "600 K": [-520, -324, -146, null], "900 K": [-577, -380, -194, -66]}, "b": {"300 K": [-426, -234, -81, null], "600 K": [-518, -322, -144, null], "900 K": [-574, -377, -190, -64]}, "c": {"300 K": [-426, -234, -81, null], "600 K": [-518, -322, -143, null], "900 K": [-573, -376, -189, -61]}}, "conductivity_over_relaxation_time_1e18_per_ohm_m_s": {"300 K": [0.046, 0.46, 4.3, null], "600 K": [0.043, 0.43, 4.1, null], "900 K": [0.041, 0.41, 4.0, 33]}, "conductivity_over_relaxation_time_by_axis_1e18_per_ohm_m_s": {"a": {"300 K": [0.046, 0.46, 4.4, null], "600 K": [0.044, 0.44, 4.3, null], "900 K": [0.043, 0.42, 4.1, 36]}, "b": {"300 K": [0.05, 0.49, 4.6, null], "600 K": [0.047, 0.47, 4.4, null], "900 K": [0.044, 0.44, 4.3, 35]}, "c": {"300 K": [0.042, 0.41, 3.9, null], "600 K": [0.039, 0.39, 3.7, null], "900 K": [0.037, 0.37, 3.6, 28]}}, "fermi_level_above_the_conduction_band_bottom_eV": {"300 K": [-0.06, 0.0, 0.12, null], "600 K": [-0.18, -0.06, 0.1, null], "900 K": [-0.33, -0.14, 0.07, 0.49]}, "conductivity_mass_in_electron_masses": {"300 K": [0.61, 0.62, 0.66, null], "600 K": [0.65, 0.65, 0.68, null], "900 K": [0.68, 0.68, 0.71, 0.85]}, "seebeck_mass_in_electron_masses": {"300 K": [0.59, 0.6, 0.61, null], "600 K": [0.61, 0.61, 0.62, null], "900 K": [0.63, 0.63, 0.64, 0.73]}, "highest_power_factor_over_relaxation_time_1e10_W_per_m_K2_s": {"300 K": 3.1, "600 K": 8.7, "900 K": 16}, "doping_at_that_power_factor_per_cm3": {"300 K": 4e+19, "600 K": 1e+20, "900 K": 2e+20}, "seebeck_coefficient_at_that_power_factor_microvolt_per_K": {"300 K": -135, "600 K": -130, "900 K": -131}, "gap_of_these_bands_eV": 2.87}, "ground_state": {"method": "r²SCAN", "program": "dft", "energy_above_hull_meV_per_atom": 17, "magnetic_order": "none"}, "notes_on_the_results": {"notes": ["The bands are r²SCAN's, corrected by a fit to HSE06's own levels at 52 k-points. Near the edges the fit misses a point that is left out of it by about 8 meV, on average.", "The bands have a gap of 2.87 eV, against a gap of 1.91 eV in r²SCAN with spin–orbit coupling.", "Within 0.3 eV of their bottom, the conduction bands have minima at Γ (one valley).", "A null Seebeck coefficient at one doping is where the Fermi level would lie over 0.5 eV beyond the gap, which wasn't calculated.", "The remaining notes are on the crystal's structure and ground state.", "The crystal lies 17 meV per atom above another structure of this formula, a measured one (COD 7035629) in space group R-3c."]}, "run_times": {"this_property": ["r²SCAN+SOC single point with band energies, 6 runs (16 atoms, 72 k-points): from 11 s (bands at 4 k-points) to 36 s (bands at 113 k-points) on 16 vCPUs (AMD EPYC), summing to 1.7 min.", "Gaussian-process model of a hybrid's correction to the bands, 4 runs: 1 to 2 s each on 4 vCPUs (Intel Xeon), summing to 7 s.", "HSE06+SOC single point with band energies, 3 runs (16 atoms, 24 k-points, light settings): from 79 s (bands at 12 k-points) to 1.9 min (bands at 18 k-points) on 16 vCPUs (AMD EPYC), summing to 4.7 min.", "BoltzTraP2, band interpolation and Boltzmann transport (16 atoms, 15 bands, 157 irreducible k-points): 15 s on 4 vCPUs (Intel Xeon).", "BoltzTraP2, band interpolation and search for valleys (16 atoms, 15 bands, 157 irreducible k-points): 7 s on 4 vCPUs (Intel Xeon).", "Together these used 1.7 vCPU-hours."]}}